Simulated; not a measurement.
{"formula": "Zr3P", "space_group": "Pnma", "property": "electric field gradients and quadrupole couplings", "method": {"name": "r²SCAN", "program": "dft", "known_error": "In our tests on 74 crystals, 83 quadrupole couplings of various elements lay typically 10% from the measured ones, and within 25% four times in five, though small ones can be far off."}, "notes": ["The gradients are for atoms at rest. Vzz is the tensor's principal value of largest size. A coupling is the size of eQVzz/h, for the isotope's tabulated quadrupole moment Q (Stone, IAEA, INDC(NDS)-0833, 2021). A site's number counts its element's sites in the structure's order."], "caution": "Some of these results are doubtful; see the notes after them.", "values": {"sites": {"Zr1": {"Vzz_1e21_V_per_m2": -3.66, "asymmetry": 0.57, "Vzz_axis": "towards a neighbouring P", "isotope": "91Zr", "quadrupole_coupling_size_MHz": 15.6, "highest_NQR_line_MHz": 4.43}, "Zr2": {"Vzz_1e21_V_per_m2": 3.6, "asymmetry": 0.58, "Vzz_axis": "at 76° to its shortest bond (to P)", "isotope": "91Zr", "quadrupole_coupling_size_MHz": 15.3, "highest_NQR_line_MHz": 4.34}, "P": {"Vzz_1e21_V_per_m2": 1.76, "asymmetry": 0.53}}}, "structure": {"cell": {"a": 6.858, "b": 8.368, "c": 5.556}, "sites": [["Zr", "4c", 0.0247, 0.25, 0.1205], ["Zr", "8d", 0.1885, 0.0444, 0.6342], ["P", "4c", 0.3894, 0.25, 0.9119]], "relaxed_in": "r²SCAN", "starting_structure": "a calculated one from the Alexandria database"}, "ground_state": {"method": "r²SCAN", "program": "dft", "energy_above_hull_meV_per_atom": 19, "magnetic_order": "none"}, "notes_on_the_results": {"notes": ["At P, a coarser mesh of k-points may change the gradient by up to a quarter, or by 0.04 × 10²¹ V/m² where it is small.", "The remaining notes are on the crystal's structure and ground state.", "The crystal lies 19 meV per atom above another structure of this formula, one from the Materials Project in space group P4_2/n."]}, "run_times": {"this_property": ["r²SCAN single point with electric field gradients, 2 runs (16 atoms): 10 s (300 k-points) and 26 s (630 k-points) on 16 vCPUs."]}}